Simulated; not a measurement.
{"formula": "MgHgS2", "space_group": "I-42d", "property": "second-order optical susceptibility", "method": {"name": "r²SCAN perturbation theory to third order, for the electrons at low frequency with the ions held", "program": "The DFT code, with our own scripts for the figures over directions", "known_error": "In our tests on 17 crystals with gaps over 1.5 eV in r²SCAN, a main entry was typically 15% from the one measured with infrared light and at worst 3 times it, in NaNO₂, and small entries were far rougher."}, "notes": ["The response has local fields but no excitons, and keeps r²SCAN's own gap, which is about 1.7 eV on its k-mesh, though a mesh can miss the band edges.", "d is half of χ⁽²⁾, in Voigt's notation with x, y and z along a, b and c. Symmetry, and Kleinman's at low frequency, gives the entries that aren't listed, and all change sign in the inverted crystal.", "A powder's d is Kurtz and Perry's root mean square over orientations, which ignores phase matching. The largest d is a size, without its sign.", "A direction in square brackets is a lattice vector's.", "The tests that give the known error had no compound of Hg.", "The values leave out spin–orbit coupling.", "The remaining notes are on the crystal's structure and ground state.", "The gap in r²SCAN is typically 20 to 30% too narrow, by our tests."], "structure": {"cell": {"a": 5.772, "c": 11.639}, "sites": [["Mg", "4a", 0, 0, 0], ["Hg", "4b", 0, 0, 0.5], ["S", "8d", 0.2316, 0.25, 0.125]], "relaxed_in": "r²SCAN", "starting_structure": "a calculated one from the Alexandria database"}, "values": {"powder_d_pm_per_V": 17.4, "largest_d_with_pump_and_harmonic_polarised_alike_pm_per_V": 23.8, "light_polarised_for_that_d": "along [221]", "d_pm_per_V": {"d14": 20.6}, "refractive_indices_for_light_polarised": {"across c": 2.34, "along c": 2.359}, "miller_ratio_pm_per_V": 0.191}, "ground_state": {"method": "r²SCAN", "program": "dft", "energy_above_hull_meV_per_atom": 36, "magnetic_order": "none"}, "notes_on_the_results": {"notes": ["Miller's ratio is the powder's d over the cube of the mean linear susceptibility. The run bounds its own numerical error at 0.04 pm/V in an entry of d."]}, "run_times": {"this_property": ["r²SCAN DFPT Raman tensors and χ⁽²⁾ with their ground state (8 atoms, 4×4×4 k-mesh, 7×7×7 k-mesh for the density and further k-points of its own for the field's response): 71 s on 16 vCPUs (Intel Xeon)."]}}